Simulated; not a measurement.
{"property": "capture of carriers at a defect's level", "host": "germanium", "formula": "Ge", "space_group": "Fd-3m", "defect": "Ag on a site of Ge", "symbol": "Ag_Ge", "level": "(+1/0)", "series": ["Capture at the levels of Ag_Ge in germanium", "Capture at the (+1/0) level of Ag_Ge in germanium, alone and with a neighbouring defect", "Capture at the (+1/0) level of defects on a site of Ge in germanium", "Capture at the (+1/0) level of Ag on a group-IV site, in several hosts"], "method": "Every value is calculated by DFT, and not measured, in our plane-wave PAW DFT code. Each is under its method's name: the screened hybrid HSE06; DD-r²SCAN, which is r²SCAN with a share of 1/ε∞ = 0.065 of unscreened exact exchange; the middle-range hybrid HISS; or plain r²SCAN, whose gap is too narrow. The cell has 216 sites, on the measured lattice (at 298 K, doi:10.1107/S0021889875010965), with a shifted 2×2×2 k-mesh and smooth cutoffs centred on 360 eV (HSE06 and HISS) and 420 eV (DD-r²SCAN and r²SCAN). The defect's runs and the band edges take large frozen cores for Ge. Each charge's start came from a search of many sites, shapes and spins in r²SCAN and HSE06. HSE06 relaxed those starts. To find two states that a downhill path joins, one charge's structure is then given the other charge and relaxed. Each method relaxed both states at those spins, and followed each along the line through the minima, with closed shells kept unpolarised. Lower electronic states were searched for at both minima's structures, and not at the other points. The points take a looser SCF tolerance than the default, which moved a test's energy by under 0.2 meV. Where the carrier leaves its orbital on the defect, the difference of the two curves is extended as a straight line. Levels have Kumagai and Oba's correction (Phys. Rev. B 89, 195205), and count from that method's own band edges. Cross-sections follow Alkauskas, Yan and Van de Walle (Phys. Rev. B 90, 075202), on each method's anharmonic curves. All take HSE06's electron–phonon coupling with the bands within 26 meV of the edge, uncorrected for the cell's charge, and a point charge's Sommerfeld factor at HSE06's harmonic mean mass. That analysis is by our own code. There is no spin–orbit coupling, dispersion term, vibrational entropy or narrowing of the gap by vibrations.", "lab_check": {"result": "This kind missed most of the marks that were set before it was compared with measurements. Only its levels passed. The figures are HSE06's, mostly for Si, Ge and GaN, and no gate oxide or silicon nitride was checked.", "levels": "Passed in HSE06 and DD-r²SCAN, and missed in the other two. 55 of 57 were found, and missed by 0.13 eV on average (10% of the gap), and by up to 0.67. DD-r²SCAN's missed by 0.13, HISS's by 0.18 and r²SCAN's by 0.28. Differences within a host missed by 0.14 eV, which is 90% of their mean size, though those over 0.2 eV had the right sign in 93% of pairs. The only three in oxides (Ga₂O₃ and ZnO) were all about 0.4 eV too shallow (34 to 71% of their depth). HSE06's gaps of GaN and AlN are 8% too narrow, and the other hybrids' 5 to 16% too wide. Oxides' gaps may be further off.", "relaxation_energies": "Missed. 20 were too large by 0.17 eV on average (53% of the measured mean), as an offset and not a factor, and the other hybrids' were larger still. In GaN about 0.07 eV of that comes from how the measured ones are defined. Changes within a host were good to 28%, and those over 0.1 eV had the right sign in 96% of pairs. Ten phonon energies were 37% too low, largely as they leave out the ions beyond the cell.", "light": "Missed. All 16 energies were too low, by 0.45 eV on average (17%; DD-r²SCAN's missed by 12% and HISS's by 11%) and by up to 1.3 in ZnO, though changes over 0.2 eV within a host all had the right sign. Ten widths in GaN were within 11% on average, but their order was unreliable.", "cross_sections": "Missed badly. 30 of 44 got a value. The 16 that release under three times their relaxation energy were off by a median factor of 10, and by up to 10⁵. The other 14 were off by a median factor of about 6,000, and by up to 10¹⁰ or more, nearly all too low, as were all 7 at attractive centres.", "barriers": "Missed. The cross-sections' own had a value for only 11, which missed by 0.02 eV on average, or as much as their size. Of the 16 classical barriers on the curves, 8 were under 0.1 eV, and the rest were 0.12 to 2.3 eV. So a high barrier or a small cross-section here doesn't show that the real capture is slow."}, "known_error": "A random sample, of 69 levels of 25 defects, was repeated in HSE06 in a cell about twice as large, at one k-point. In gaps over 2 eV the levels moved by 0.3% of the gap on average, the relaxation energies by 1.5% of their mean and the barriers by 5% of theirs. In narrower gaps those were 1.3%, 7% and 27%, the last mostly in a few cases. Cross-sections typically moved under twofold, but at worst by over 10⁵ (in Ge). By the later, fuller set of those repeats, about one in nine distances between the minima, and one in seven Huang–Rhys factors, moved by 10% or more. Searching 26 crossings in all coordinates changed their barriers by about 20% of their mean, and lowered 5 by over 0.1 eV. In a small cell, VASP's HSE06 repeated 172 sums of the two relaxation energies to 0.3% of their mean in the wider gaps, and to 0.5% in the narrower. In one more it ended in another electronic state, and was 55% higher. A barrier that rests on an extended curve is rough. Searching 47 defects again, with three times the random moves, found a state that was over 0.1 eV lower at 5 of their 154 stable charges (3%), all in oxides.", "definitions": "Q is the mass-weighted distance along the straight line from the higher charge's minimum (x = 0) to the lower's (x = 1). A charge's relaxation energy is its energy at the other's structure above its own minimum. Its phonon energy is from the cell's curvature along Q about that minimum, and its Huang–Rhys factor counts the phonons in its relaxation. A barrier on the curves is the least classical energy at which the two states meet, with the carrier at its band's edge. Tunnelling or a crossing off the line can make a real activation energy far lower, and a repulsive centre's field adds to it. Marcus's is (released − λ)²/4λ, for the mean relaxation energy λ, where the two are within twofold. A capture is inverted if it releases more than the final charge's relaxation energy. Light's energies are vertical ones, between the level and that band's edge. They're given where they lie in the gap and both charges keep the carrier on the defect, and don't show that it glows. A width is at half height, for a Gaussian. It takes one vibration along the line for all those in the cell, and so is narrower than they would give wherever soft and stiff ones both take part. A cross-section is for direct capture by many phonons alone, into one final structure, and is the coefficient over √(3kT/m), with the density-of-states mass. It leaves out capture through excited or hydrogen-like states, other vibrations, Auger capture and light, so a real one can be far larger. The carrier is taken to be in its band, though many oxides trap holes by themselves. A host's atom between the sites, with an empty site beside it, has sometimes just swung aside by about 1 Å, with its bonds whole. A small v is a vacancy.", "notes_with_values_in_HSE06_unless_they_name_another_method": ["Some of these results are doubtful; see the notes after them."], "band_gap_eV": {"HSE06": 0.79, "DD-r²SCAN": 0.7, "HISS": 1.06, "r²SCAN": 0.45}, "level_above_valence_band_eV": {"HSE06": 0.07, "DD-r²SCAN": 0.08, "HISS": 0.07, "r²SCAN": 0.04}, "distance_between_the_minima_u½Å": {"HSE06": 2.03, "DD-r²SCAN": 2.53, "HISS": 3.78, "r²SCAN": 1.91}, "longest_move_of_an_atom_Å": {"HSE06": 0.07, "DD-r²SCAN": 0.09, "HISS": 0.14, "r²SCAN": 0.07}, "states": [{"charge": 1, "net_spin_μB": 0, "structure_in_HSE06": "One Ag lies on a 4-fold site of Ge, with 4 Ge at 2.50 Å.", "relaxation_energy_eV": {"HSE06": 0.04, "DD-r²SCAN": 0.03, "HISS": 0.07, "r²SCAN": 0.02}, "phonon_energy_meV": {"HSE06": 9, "DD-r²SCAN": 5, "HISS": 9, "r²SCAN": 7}, "Huang_Rhys_factor": {"HSE06": 3.9, "DD-r²SCAN": 6.1, "HISS": 7.5, "r²SCAN": 3.5}}, {"charge": 0, "net_spin_μB": 1, "structure_in_HSE06": "One Ag lies on a 4-fold site of Ge, with 4 Ge at 2.49 Å.", "relaxation_energy_eV": {"HSE06": 0.04, "DD-r²SCAN": 0.05, "HISS": 0.09, "r²SCAN": 0.02}, "phonon_energy_meV": {"HSE06": 9, "DD-r²SCAN": 9, "HISS": 8, "r²SCAN": 8}, "Huang_Rhys_factor": {"HSE06": 4.6, "DD-r²SCAN": 5.3, "HISS": 12.0, "r²SCAN": 2.8}}], "electron_capture": {"reaction": "Ag_Ge(+1) + e⁻ → Ag_Ge(0)", "centre": "attractive", "energy_released_eV": {"HSE06": 0.72, "DD-r²SCAN": 0.62, "HISS": 0.99, "r²SCAN": 0.4}, "barrier_rests_on_an_extended_curve_in": "HSE06, DD-r²SCAN, HISS and r²SCAN", "barrier_on_the_curves_eV": {"HSE06": "over 2.5", "DD-r²SCAN": "over 2.5", "HISS": "over 2.5", "r²SCAN": 1.54}, "Marcus's_barrier_eV": {"HSE06": "over 2.5", "DD-r²SCAN": 2.24, "HISS": "over 2.5", "r²SCAN": 1.52}, "emitted_light_eV": {"HSE06": 0.68, "DD-r²SCAN": 0.57, "HISS": 0.9, "r²SCAN": 0.38}, "its_width_at_0_K_eV": {"DD-r²SCAN": 0.05, "HISS": 0.05}, "absorbed_light_that_frees_the_carrier_eV": {"HSE06": 0.76, "DD-r²SCAN": 0.65, "HISS": 1.06, "r²SCAN": 0.43}, "doubts_on_the_cross_section": "In HSE06 the capture releases over three times its relaxation energy, where one vibration gives far too little, and other routes usually take over. An attractive centre often captures much faster through its hydrogen-like states.", "direct_multiphonon_cross_section_at_300_K_cm²": {"HSE06": "under 1e-24", "DD-r²SCAN": "under 1e-24", "HISS": "under 1e-24", "r²SCAN": "under 1e-24"}, "in_HSE06": {"coupling_eV_per_u½Å": 0.0004, "coupling_taken_at": "Ag_Ge(0)", "Sommerfeld_factor_at_300_K": 3.8}}, "hole_capture": {"reaction": "Ag_Ge(0) + h⁺ → Ag_Ge(+1)", "centre": "neutral", "energy_released_eV": {"HSE06": 0.07, "DD-r²SCAN": 0.08, "HISS": 0.07, "r²SCAN": 0.04}, "barrier_rests_on_an_extended_curve_in": "HSE06, DD-r²SCAN and r²SCAN", "barrier_on_the_curves_eV": {"HSE06": 0.01, "DD-r²SCAN": 0.04, "HISS": "not found, as the level stops moving", "r²SCAN": 0.0}, "Marcus's_barrier_eV": {"HSE06": 0.01, "DD-r²SCAN": 0.01, "HISS": 0.0, "r²SCAN": 0.0}, "emitted_light_eV": {"DD-r²SCAN": 0.06}, "its_width_at_0_K_eV": {"DD-r²SCAN": 0.03}, "absorbed_light_that_frees_the_carrier_eV": {"HSE06": 0.11, "DD-r²SCAN": 0.13, "HISS": 0.17, "r²SCAN": 0.07}, "doubts_on_the_cross_section": "The coupling was taken at a minimum beyond the stretch over which the curves follow one orbital, so it may be another orbital's.", "direct_multiphonon_cross_section_at_300_K_cm²": {"HSE06": 5.6e-14, "DD-r²SCAN": 4.4e-14, "r²SCAN": 5.7e-14}, "its_range_among_the_hybrids_in_decades": 0.1, "in_HSE06": {"coupling_eV_per_u½Å": 0.018, "coupling_taken_at": "Ag_Ge(+1)", "Sommerfeld_factor_at_300_K": 1.0, "coefficient_at_300_K_cm³_per_s": 1.1e-06, "cross_section_cm²": {"150 K": 7.8e-14, "450 K": 4.3e-14}, "its_activation_energy_near_300_K_eV": -0.02}}, "agreement_between_methods": {"the_level_lies": {"in the gap's lower half": "HSE06, DD-r²SCAN, HISS and r²SCAN"}, "the_lower_barrier_on_the_curves_is": {"the hole's": "HSE06, DD-r²SCAN and r²SCAN"}, "the_electron's_capture_is": {"inverted": "HSE06, DD-r²SCAN, HISS and r²SCAN"}, "the_hole's_capture_is": {"inverted": "HSE06, DD-r²SCAN, HISS and r²SCAN"}, "range_of_λ_among_the_hybrids_as_percent_of_its_mean": 83}, "atoms_in_HSE06": {"orbital_that_takes_the_carrier": "By Löwdin's projections at x = 0.5 and one k-point, which can make like atoms differ, it has 18% on Ge1 (mostly p) and 10% on Ge2 (mostly p), and 22% on the half of the atoms that is furthest from the defect.", "bonds_and_near_distances_that_change_most_Å_from_+1_to_0": ["Ge2–Ag1 2.504 → 2.486", "Ag1–Ge1 2.504 → 2.486", "Ge4–Ag1 2.505 → 2.487", "Ge3–Ag1 2.505 → 2.487", "Ge2–Ge6 2.426 → 2.442", "Ge5–Ge1 2.427 → 2.442"], "columns": "atom | place at x = 0, in Å from the defect's middle | move to x = 1, in Å | moments at x = 0 and 1, in μB", "nearest_atoms": ["Ag1 | 0.00 0.00 0.00 | 0.00 0.00 0.00 | 0.00 0.12", "Ge1 | -1.54 -1.40 1.40 | 0.02 -0.04 -0.05 | 0.00 0.07", "Ge2 | 1.54 1.40 1.40 | -0.02 0.04 -0.05 | 0.00 0.08", "Ge3 | -1.54 1.40 -1.40 | 0.02 0.04 0.05 | 0.00 0.07", "Ge4 | 1.54 -1.40 -1.40 | -0.02 -0.04 0.05 | 0.00 0.08", "Ge5 | -2.88 0.01 2.85 | 0.03 -0.02 -0.04 | 0.00 0.01", "Ge6 | 2.88 -0.01 2.85 | -0.03 0.02 -0.04 | 0.00 0.01"]}, "curves_in_HSE06": {"columns": "x | Q in u½Å | the cell's energy in eV above its own minimum, of Ag_Ge(+1) | of Ag_Ge(0). Brackets mark a point that the curve leaves out, as one charge's electrons are changing their state there or before it, and a dash one that wasn't obtained.", "points": ["-6.78 | -13.76 | 2.603 | –", "-5.05 | -10.24 | 1.402 | –", "-3.44 | -6.97 | 0.621 | –", "-1.89 | -3.84 | 0.174 | (0.197)", "0.00 | 0.00 | 0.000 | (0.040)", "0.25 | 0.51 | 0.002 | 0.023", "0.50 | 1.01 | 0.010 | 0.010", "0.75 | 1.52 | 0.021 | 0.002", "1.00 | 2.03 | 0.036 | 0.000", "2.82 | 5.71 | (0.232) | 0.113", "5.12 | 10.38 | (0.854) | 0.691", "6.65 | 13.49 | – | 1.407", "8.46 | 17.16 | – | 2.600"]}, "host_crystal": {"primitive_cell_Å": ["0.0000 2.8289 -2.8289", "-2.8285 -2.8288 0.0000", "0.0000 2.8289 2.8289"], "supercell_matrix": [[3, 6, 3], [3, 0, 3], [3, 0, -3]], "nearest_image_Å": 17, "means_over_directions_in_HSE06": {"optical_permittivity": 15.36, "static_permittivity": 15.4}, "masses_of_one_band_and_valley_in_HSE06": {"electron": {"density_of_states": 0.21, "harmonic_mean": 0.12}, "hole": {"density_of_states": 0.39, "harmonic_mean": 0.077}}}, "notes_on_the_results": {"notes_with_values_in_HSE06_unless_they_name_another_method": ["In the search for starts Ag_Ge(+1) had another spin within 0.1 eV, so its spin is undecided.", "At the other charge's structure Ag_Ge(+1) has a lower electronic state than the one whose values are given: by 0.06 eV in HISS (net spin 2 μB).", "In the search for starts Ag_Ge(0) had another spin within 0.1 eV, so its spin is undecided.", "In HSE06 the curves leave out one or more points at or between the minima, from where the energy or slope breaks from their trend, so barriers beyond that are less sure.", "In DD-r²SCAN and r²SCAN part of the carrier's orbital lies far from the defect's middle, so its values may depend on the cell's size.", "In HISS the level stops moving along the line before it reaches the valence band. An excited state, which an extended curve may follow, or other motions could still take it there, so this doesn't show that holes are captured slowly.", "In r²SCAN the carrier changes its orbital on the defect between the minima. The curves keep to one orbital, so barriers beyond that change are less sure."]}, "run_times": ["HSE06 relaxation and search for lower electronic states in our DFT code, 3 runs (216 atoms): 56 to 74 s each on one H200.", "HSE06 in our DFT code: both charges' relaxations, the points of both curves, and the searches for lower electronic states (216 atoms): 454 s on one H200.", "HSE06 relaxation of the perfect supercell, and band edges in the primitive cell, in our DFT code (216 atoms): 15 s on one H100.", "HSE06 electron–phonon couplings with the band edges in our DFT code (216 atoms): 277 s on one H100.", "DD-r²SCAN in our DFT code: both charges' relaxations, the points of both curves, and the searches for lower electronic states (216 atoms): 785 s on one H200.", "DD-r²SCAN relaxation of the perfect supercell, and band edges in the primitive cell, in our DFT code (216 atoms): 24 s on one H200.", "HISS in our DFT code: both charges' relaxations, the points of both curves, and the searches for lower electronic states (216 atoms): 804 s on one H200.", "HISS relaxation of the perfect supercell, and band edges in the primitive cell, in our DFT code (216 atoms): 36 s on one H200.", "r²SCAN in our DFT code: both charges' relaxations, the points of both curves, and the searches for lower electronic states (216 atoms): 3,685 s on 32 vCPUs (AMD EPYC).", "r²SCAN relaxation of the perfect supercell, and band edges in the primitive cell, in our DFT code (216 atoms): 103 s on 32 vCPUs (AMD EPYC)."]}